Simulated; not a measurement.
{"formula": "CaPtCuGa2", "space_group": "P4/nmm", "property": "optical response and colour of a metal", "method": {"name": "r²SCAN", "program": "dft", "known_error": "In our tests on 21 metals, its reflectance near 633 nm missed the measured one by 4 percentage points in the median, but by 19 to 28 in copper, TiN and AuAl₂, and in an earlier test by 38 in VN."}, "notes": ["The spectrum is that of independent particles, without local fields or spin–orbit coupling. The free electrons' damping isn't calculated, but taken as 0.1 eV. The transitions between bands are smeared by 0.1 eV, and their lifetimes, which would smooth peaks and dips, are left out.", "A reflectance is a flat surface's at normal incidence, and the colour is that of its mirror reflection in daylight. They and ε are means over polarisations. The film is free-standing and has that mean ε, and the sunlight is AM1.5G. The sphere is far smaller than the wavelength, and a value for a range is a mean over photon energy. The dip is the lowest clear local minimum from 390 to 750 nm, and its place is only rough.", "r²SCAN puts the filled d bands of Cu too high, so any transitions from them begin too low, in a true metal by some tenths of an eV.", "The lowest plasmon is taken as the first energy at which ε₁ rises through zero with an ε₂ under 2, or under 5 if that zero is sharp. The strongest peak of energy loss can lie far higher. Over 8 eV ε₁ often grazes zero, so the plasmon can be many eV wide, and another zero could have counted. Its energy hasn't been tested against measurement."], "structure": {"origin_choice": 2, "cell": {"a": 4.29, "c": 9.921}, "sites": [["Ca", "2c", 0.25, 0.25, 0.2436], ["Pt", "2c", 0.25, 0.25, 0.637], ["Cu", "2a", 0.75, 0.25, 0], ["Ga", "2b", 0.75, 0.25, 0.5], ["Ga", "2c", 0.25, 0.25, 0.8859]], "relaxed_in": "r²SCAN", "starting_structure": "a calculated one from the Open Quantum Materials Database"}, "values": {"unscreened_plasma_energy_of_free_electrons_eV": 5.3, "least_unscreened_plasma_energy_over_polarisations_eV": 3.86, "polarisation_of_plasmon_and_onset": "across c", "lowest_plasmon_eV": 13.67, "interband_onset_eV": null, "reflectance_percent": {"450 nm": 67, "550 nm": 63, "633 nm": 70, "650 nm": 71}, "permittivity_at_633_nm": {"ε1": -13, "ε2": 13}, "dip_in_reflectance": {"wavelength_nm": 520, "reflectance_percent": 61}, "interband_ε2": {"0.5 eV": 80, "0.75 eV": 53, "1 eV": 43, "1.25 eV": 36, "1.5 eV": 27, "2 eV": 12, "3 eV": 5.1, "5 eV": 6.4}, "plasmonic_quality_−ε1/ε2_at_633_nm": 1.1, "colour_CIELAB": {"L*": 84, "a*": 5, "b*": -1, "C*": 5}, "sunlight_absorbed_by_an_opaque_piece_percent": 29, "daylight_through_a_10_nm_film_percent": 34, "width_of_hyperbolic_range_eV": 0.0, "absorption_of_a_small_sphere_in_water_um2_per_um3": {"400 to 700 nm": 25, "700 to 1350 nm": 3.8}, "mean_interband_ε2_from_800_to_2500_nm": 45}, "ground_state": {"method": "r²SCAN", "program": "dft", "energy_above_hull_meV_per_atom": 18, "magnetic_order": "none"}, "notes_on_the_results": {"notes": ["The free electrons' plasma energy is 5.30 eV (5.9 across c and 3.9 along c). The plasmon is given for light polarised across c, where the crystal conducts best. That polarisation's ε₁ first rises through zero at 4.56 eV, but with an ε₂ of 5.1 that is too damped to count as a plasmon. The lowest zero that is sharp, or has little loss, is the plasmon at 13.67 eV.", "Up to 8 eV, the mean ε₂ of the transitions between bands has a local peak of 6.8 at 3.6 eV. For light polarised across c, the ε₂ of the transitions between bands is already over 1 at 0.3 eV, the lowest energy that is looked at, so no onset is given. A clear window, in which it stays under 1 just above the plasmon, is looked for only where the plasmon lies under 5 eV.", "At 633 nm, by axis, ε is −8.9 + 12i across c and −23 + 14i along c. Depending on the polarisation, it reflects 64% across c and 81% along c, a contrast of 17 points.", "Between 0.5 and 5 eV, a small sphere of it in water absorbs with its most prominent peak at 3.04 eV, where its cross-section for each volume is 69 μm² per μm³ and ε is −3.8 + 3.2i for the polarisation that absorbs most. The sphere's plasmon needs ε₁ near −3.5 and a small ε₂.", "From 4.57 eV to 4.99 eV, ε₁ is negative for one polarisation and positive for another, and that is the widest of several such stretches. But to count as hyperbolic it has to be larger in size than ε₂ in both, and no such range is 0.05 eV wide. Within that stretch it comes nearest at 4.76 eV, where ε is 0.27 + 5.6i across c and −0.33 + 6.6i along c."]}, "run_times": {"this_property": ["r²SCAN single point with independent-particle optics (10 atoms, 294 k-points, 147-point k-mesh for the optics, 152 bands, k·p interpolation between the k-points): 1.7 min on 4 vCPUs (AMD EPYC)."]}}